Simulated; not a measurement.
{"property": "how strain changes a point defect's energies", "host": "C11b MoSi2", "formula": "MoSi2", "defect": "Ag on a site of Mo", "symbol": "Ag_Mo", "method": "Plane-wave PAW DFT, in a supercell of 108 sites with 6×6×4 k-points, Methfessel–Paxton smearing of 0.2 eV and the defect's own symmetry, at 0 K and without vibrations, dispersion or spin–orbit coupling. It started on that site and was rattled and relaxed, and no other site was searched. PBEsol relaxed the atoms to 0.005 eV/Å without strain, and to 0.01 at each strain of the series. r²SCAN and RPBE each moved the atoms again, without strain. Each method has its own lattice and elastic constants, and its cutoff's middle is 390 eV in PBEsol, 450 eV in r²SCAN and 390 eV in RPBE. Each relaxed cell was searched for lower electronic states of that symmetry. A strained one starts from the unstrained structure and magnetic order, so another form may come lower under strain. Dipoles come from the stress less the perfect supercell's, averaged over the defect's own symmetry.", "known_error": "On about 4×4×4 k-points the main method (PBEsol, or RPBE in Fe, Co and Ni) missed 63 measured volumes of solutes and vacancies in elemental metals by just over 25% of their mean size on average, with every clear sign right, which narrowly fails a mark that was set beforehand. It was worst in iron and for both vacancies that were checked, whose contractions came out about twice the measured ones. No compound was checked. The series' departures from straight lines depend on the k-mesh, and are unsure.", "definitions": "Strain and stress are positive in tension. The conventional cell's a lies along x and its b in the plane of x and y, and tensors are listed as xx, yy, zz, yz, xz and xy. The elastic dipole is minus the formation energy's slope in the strain, with the atoms' chemical potentials fixed. The relaxation volume is that energy's slope in the pressure, where 1 Å³ is 6.24 meV/GPa. It's the crystal's change of volume at a fixed number of sites. An atom's listed neighbours are only its nearest, and may leave out bonds that are over about a tenth longer. Under biaxial strain the crystal is a film on the named plane with a free face, and under uniaxial stress a bar along the named direction with free sides, both by linear elasticity.", "notes": ["In this host the slopes under biaxial strain or uniaxial stress may depend on the k-mesh. In three of eight repeats on a finer k-mesh in non-cubic metals, a single defect's slope under biaxial strain or uniaxial stress moved by 12 to 17%, while its volume held."], "host_crystal": {"space_group": "I4/mmm", "a_b_c_Å": {"PBEsol": [3.19, 3.19, 7.82], "r²SCAN": [3.202, 3.202, 7.818], "RPBE": [3.231, 3.231, 7.904]}, "volume_per_atom_Å3": {"PBEsol": 13.27, "r²SCAN": 13.36, "RPBE": 13.75}, "bulk_modulus_GPa": {"PBEsol": 219, "r²SCAN": 218, "RPBE": 198}, "elastic_constants_in_PBEsol_GPa": {"C11": 416, "C12": 121, "C13": 95, "C33": 523, "C44": 206, "C66": 201}}, "structure_in_PBEsol": {"point_group_within_0.04_Å": "4/mmm", "in_words": "One Ag has 10 Si at 2.67 to 2.70 Å, and lies on a site of Mo, which in the perfect crystal has 10 neighbours at a mean 2.60 Å.", "nearest_atoms_Å": ["Ag 0.00 0.00 0.00", "Si 1.64 -1.64 -1.30", "Si 1.64 -1.64 1.30", "Si -1.64 1.64 -1.30", "Si -1.64 1.64 1.30", "Si -1.64 -1.64 -1.30", "Si -1.64 -1.64 1.30", "Si 1.64 1.64 -1.30", "Si 1.64 1.64 1.30", "Si 0.00 0.00 2.70", "Si 0.00 0.00 -2.70"]}, "Bader_charges_and_volumes_in_PBEsol": "Ag -0.39 e and 15.6 Å³; the perfect host's Mo +0.04 e and 14.7 Å³; the perfect host's Si -0.02 e and 12.6 Å³", "elastic_dipole_eV": {"PBEsol": [9.0, 9.0, 4.8, 0.0, 0.0, 0.0], "r²SCAN": [9.3, 9.3, 5.1, 0.0, 0.0, 0.0], "RPBE": [9.4, 9.4, 5.6, 0.0, 0.0, 0.0]}, "relaxation_volume_Å3": {"PBEsol": 5.7, "r²SCAN": 6.0, "RPBE": 6.7}, "slopes_of_the_formation_energy": {"meV_per_%_of_biaxial_strain": {"(0 0 1)": {"PBEsol": -162, "r²SCAN": -169, "RPBE": -168}}, "meV_per_%_of_strain_under_uniaxial_stress": {"[1 0 0]": {"PBEsol": -60, "r²SCAN": -64, "RPBE": -64}}}, "agreement_of_the_methods": "Each of the defect's volumes and slopes has 3 methods. Of the 3 that aren't close to zero, they agree on every sign, and their range is a median 7% of the largest size.", "series_in_PBEsol": {"hydrostatic_pressure": {"volume_change_%": [-1.5, 0.0, 1.5], "pressure_GPa": [3.39, 0.0, -3.16], "defect": {"change_in_formation_energy_meV": [116, 0, -118], "mean_distance_from_Ag_to_its_10_nearest_Si_Å": [2.656, 2.672, 2.687]}}, "biaxial_strain_on_(0 0 1)": {"strain_%": [-2.0, -1.0, 0.0, 1.0, 2.0], "stress_GPa": [-10.84, -5.22, 0.0, 4.82, 9.27], "volume_change_per_unit_strain": 1.64, "defect": {"change_in_formation_energy_meV": [293, 155, 0, -170, -356], "mean_distance_from_Ag_to_its_10_nearest_Si_Å": [2.645, 2.658, 2.672, 2.686, 2.7]}}, "uniaxial_stress_along_[1 0 0]": {"strain_%": [-1.0, 0.0, 1.0], "stress_GPa": [-3.78, 0.0, 3.65], "volume_change_per_unit_strain": 0.61, "defect": {"change_in_formation_energy_meV": [52, 0, -69], "mean_distance_from_Ag_to_its_10_nearest_Si_Å": [2.667, 2.672, 2.677]}}}, "run_times": ["PBEsol relaxation, in the DFT code (108 atoms): 25 s on 32 vCPUs (AMD EPYC).", "PBEsol relaxation and search for lower states of the perfect supercell, in the DFT code (108 atoms): 67 s on 32 vCPUs (AMD EPYC).", "PBEsol relaxation and search for lower states, in the DFT code (108 atoms): 137 s on 32 vCPUs (Intel Xeon).", "PBEsol relaxations and searches for lower states under strain of the perfect supercell, in the DFT code, 3 runs (108 atoms): 133 to 243 s each on 32 vCPUs (AMD EPYC).", "PBEsol relaxations and searches for lower states under strain, in the DFT code, 3 runs (108 atoms): 202 to 569 s each on 32 vCPUs (AMD EPYC, Intel Xeon).", "r²SCAN relaxation and search for lower states of the perfect supercell, in the DFT code (108 atoms): 162 s on 32 vCPUs (AMD EPYC).", "r²SCAN relaxation and search for lower states, in the DFT code (108 atoms): 252 s on 32 vCPUs (Intel Xeon).", "RPBE relaxation and search for lower states of the perfect supercell, in the DFT code (108 atoms): 75 s on 32 vCPUs (AMD EPYC).", "RPBE relaxation and search for lower states, in the DFT code (108 atoms): 108 s on 32 vCPUs (AMD EPYC)."]}